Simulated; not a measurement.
{"formula": "Zr3CoN", "space_group": "Cmcm", "property": "electric field gradients and quadrupole couplings", "method": {"name": "r²SCAN", "program": "dft", "known_error": "In our tests on 74 crystals, none a known magnet or with a U, 83 quadrupole couplings lay typically 10% from the measured ones, but small ones can be far off, and in four salts with nearly degenerate d orbitals Fe's Mössbauer splittings were mostly 1.6 to 3 times too large."}, "notes": ["The gradients are for atoms at rest. Vzz is the tensor's principal value of largest size. A coupling is the size of eQVzz/h, for the isotope's tabulated quadrupole moment Q (Stone, IAEA, INDC(NDS)-0833, 2021). A site's number counts its element's sites in the structure's order.", "The gradients are those of the magnetic state, whose order, uneven filling of the orbitals or slight distortion can give a site a gradient or an asymmetry that the structure's symmetry forbids. Where it makes a site's atoms differ, the largest is given. An NQR line leaves out the hyperfine field of that order, which would split it.", "The remaining notes are on the crystal's structure and ground state.", "r²SCAN can give a metal moments that are too large, or that the real one lacks, and can choose the wrong order."], "caution": "Some of these results are doubtful; see the notes after them.", "structure": {"cell": {"a": 3.289, "b": 11.207, "c": 8.777}, "sites": [["Zr", "4c", 0, 0.0646, 0.25], ["Zr", "8f", 0, 0.3678, 0.0634], ["Co", "4c", 0, 0.7479, 0.25], ["N", "4a", 0, 0, 0]], "relaxed_in": "r²SCAN", "starting_structure": "a calculated one, made by putting other elements into a structure from the Materials Project or the Crystallography Open Database and relaxing it with the learned potential PET-OMat"}, "values": {"sites": {"Zr1": {"Vzz_1e21_V_per_m2": 6.16, "asymmetry": 0.73, "isotope": "91Zr", "quadrupole_coupling_size_MHz": 26.2, "highest_NQR_line_MHz": 7.25}, "Zr2": {"Vzz_1e21_V_per_m2": 5.51, "asymmetry": 0.46, "isotope": "91Zr", "quadrupole_coupling_size_MHz": 23.4, "highest_NQR_line_MHz": 6.77}, "Co": {"Vzz_1e21_V_per_m2": -6.31, "asymmetry": 0.99, "isotope": "59Co", "quadrupole_coupling_size_MHz": 64.1, "highest_NQR_line_MHz": 12.3}, "N": {"Vzz_1e21_V_per_m2": -0.5, "asymmetry": 0.2, "isotope": "14N", "quadrupole_coupling_size_MHz": 0.245, "highest_NQR_line_MHz": 0.196}}}, "ground_state": {"method": "r²SCAN", "program": "dft", "energy_above_hull_meV_per_atom": 0, "magnetic_order": "ferromagnetic", "kind_of_order_is_decided_in_this_method": false}, "notes_on_the_results": {"notes": ["By Löwdin's projections, Co's d orbitals hold 7.81 electrons, and dxy + dx²−y² − (dxz + dyz)/2 − dz² is −0.07, with z along the axis of Vzz. These counts move charge from anions to cations, so they compare only between sites with like neighbours, and to about 0.03 electron. A positive imbalance makes Vzz more positive, but uneven p orbitals, which aren't counted, often outweigh it.", "At Zr1, Zr2 and N, a coarser mesh of k-points may change the gradient by up to a quarter, or by 0.04 × 10²¹ V/m² where it is small.", "Where the asymmetry is near 1, Vzz's sign and axis say little.", "The remaining notes are on the crystal's structure and ground state.", "The magnetic order is undecided, since the lowest states are too close to rank with confidence."]}, "run_times": {"this_property": ["r²SCAN single point with electric field gradients, 2 runs (10 atoms, spin-polarised): 71 s (1,176 k-points) and 2.5 min (2,430 k-points) on 16 vCPUs (AMD EPYC).", "r²SCAN single point (10 atoms, 640 k-points, spin-polarised): 42 s on 16 vCPUs (AMD EPYC).", "Together these used 70 vCPU-minutes."]}}